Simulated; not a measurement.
{"property": "segregation of a dopant, solute or vacancy to a planar fault", "host": "Rh", "host_structure": "fcc", "fault": "coherent twin boundary on (1 1 1)", "guest": "S on a site of Rh", "series": ["Guests on sites of Rh at the coherent twin boundary on (1 1 1) in fcc Rh"], "definition": "A segregation energy is that of the cell with the guest at a site, less that with it at the reference, 8.8 Å from the fault's middle. A negative one means that the fault binds the guest.", "method": "r²SCAN, with plane waves and PAW, in a fixed periodic cell of 192 sites, in which the faults lie 18 Å apart and the guest 9.3 Å from its images. The learned potential PET-MAD, which knows no charge, relaxed 15 starts, with the guest or its neighbours pushed off each site. r²SCAN relaxed every atom, from each ideal site and from a form off it, keeping each start's symmetry. The plane waves faded out smoothly about a cutoff of 450 eV, with Gaussian smearing of 0.2 eV, and energies are taken to zero width. It was relaxed on 4×4×1 k-points, and its energy is on 7×7×2. The DFT code's search for lower electronic states ran on each final structure, on the coarser mesh, and included magnetic ones. PBEsol and RPBE repeated the main sites as single points on r²SCAN's structures, at 360 and 360 eV. The structures were scaled by 0.995 for PBEsol and 1.014 for RPBE, which brings the pure host to that functional's own volume. There is no spin–orbit coupling, and no vibration or temperature. Neighbours are listed out to 3.28 Å, or to 1.22 times the nearest one's distance if that is more.", "known_errors": "No segregation energy has been checked directly. The changes that they imply in an intrinsic fault's energy missed their check against four measured alloys of Cu and Ag, with 5 to 10% of solute: all fell, as measured, but the median error was 75% (8 mJ/m²), and the three of Cu fell too far. Wider or longer cells, or denser k-meshes, moved the energies of ten substitutional solutes in nonmagnetic elemental metals by 0.005 eV (5%) on average, and at most by 0.02. Larger cells weren't tried in compounds. A search with three times the starts and no symmetry changed one of 13 cases drawn at random, none of them an interstitial, by over 0.01 eV. That was Ni in TiN, by 0.06, which can leave its site in several directions. A metal's expansion is an estimate, corrected by the finer mesh's stress and a guessed stiffness, and can differ by 0.05 Å from its relaxed structure's.", "doubts": ["Some of these results are doubtful; see the notes after them."], "segregation_energy_on_the_site_nearest_the_fault's_middle_eV": {"r2SCAN": -0.094, "PBEsol": -0.104, "RPBE": -0.089}, "agreement": "The methods agree on the sign. They span 0.015, or 16% of their mean size.", "sites": [{"height_ang": 0.0, "segregation_energy_eV": {"r2SCAN": -0.094, "PBEsol": -0.104, "RPBE": -0.089}, "r2SCAN": {"without_the_guest": {"stacking": "hexagonal", "neighbours_ang": "6 Rh at 2.688, 6 Rh at 2.693", "bader_charge_e": -0.01}, "neighbours_ang": "2 Rh at 2.329, 2 Rh at 2.348, 1 Rh at 2.723, 2 Rh at 2.766, 2 Rh at 2.924, 2 Rh at 3.122, 1 Rh at 3.253, 1 Rh at 3.259", "move_off_the_site_ang": 0.57, "bader_charge_e": -0.33, "segregation_on_the_coarser_mesh_eV": -0.104}}, {"height_ang": -2.2, "segregation_energy_eV": {"r2SCAN": -0.062, "PBEsol": -0.061, "RPBE": -0.052}, "r2SCAN": {"without_the_guest": {"stacking": "cubic", "neighbours_ang": "3 Rh at 2.682, 6 Rh at 2.688, 3 Rh at 2.693", "bader_charge_e": 0.01}, "neighbours_ang": "2 Rh at 2.326, 2 Rh at 2.343, 1 Rh at 2.731, 2 Rh at 2.758, 1 Rh at 2.807, 2 Rh at 3.117, 2 Rh at 3.157, 1 Rh at 3.252", "move_off_the_site_ang": 0.58, "bader_charge_e": -0.33, "segregation_on_the_coarser_mesh_eV": -0.101}}, {"height_ang": -4.39, "segregation_energy_eV": {"r2SCAN": 0.015}, "r2SCAN": {"without_the_guest": {"stacking": "cubic", "neighbours_ang": "3 Rh at 2.682, 9 Rh at 2.688", "bader_charge_e": 0.0}, "neighbours_ang": "4 Rh at 2.335, 1 Rh at 2.750, 2 Rh at 2.759, 1 Rh at 2.779, 2 Rh at 3.128, 2 Rh at 3.145, 1 Rh at 3.252", "move_off_the_site_ang": 0.58, "bader_charge_e": -0.33, "segregation_on_the_coarser_mesh_eV": 0.004}}, {"height_ang": -6.58, "segregation_energy_eV": {"r2SCAN": 0.007}, "r2SCAN": {"without_the_guest": {"stacking": "cubic", "neighbours_ang": "12 Rh at 2.688", "bader_charge_e": 0.0}, "neighbours_ang": "2 Rh at 2.330, 2 Rh at 2.342, 2 Rh at 2.759, 2 Rh at 2.772, 2 Rh at 3.134, 2 Rh at 3.146, 1 Rh at 3.253", "move_off_the_site_ang": 0.58, "bader_charge_e": -0.34, "segregation_on_the_coarser_mesh_eV": 0.001}}, {"height_ang": -8.78, "role": "the reference", "stands_at_eV": 0.0, "r2SCAN": {"without_the_guest": {"stacking": "cubic", "neighbours_ang": "12 Rh at 2.688", "bader_charge_e": 0.0}, "neighbours_ang": "4 Rh at 2.333, 1 Rh at 2.754, 2 Rh at 2.761, 1 Rh at 2.791, 2 Rh at 3.133, 2 Rh at 3.156, 1 Rh at 3.248", "move_off_the_site_ang": 0.58, "bader_charge_e": -0.33}}], "change_in_the_fault's_energy_for_each_percent_of_those_sites_mJ_per_m2": {"about": "It's an estimate for dilute guests spread at random, with no segregation. One part sums the energies on the 5 atomic planes of Rh nearest the fault, and is uncertain by about 0.9, from the reference alone. The other is from the fault's own stress, as each per cent changes the lattice by +0.055%, taken as alike along all axes.", "r2SCAN": -5.2, "its_parts": {"from_the_sites": -4.8, "from_the_lattice": -0.4}}, "relaxation_volume_at_the_reference_from_the_cell's_pressure_r2SCAN_ang3": 2.2, "clean_fault_r2SCAN": {"energy_mJ_per_m2": 118, "expansion_along_the_normal_ang": 0.0, "volume_for_each_site_ang3": 13.73}, "perfect_crystal_r2SCAN": {"space_group": "Fm-3m (225)", "unstrained_cell_to_which_the_indices_refer": {"a_ang": 3.801, "b_ang": 3.801, "c_ang": 3.801, "alpha": 90.0, "beta": 90.0, "gamma": 90.0}, "bulk_modulus_at_fixed_shape_and_sites_GPa": 281}, "structures_r2SCAN": {"about": "The atoms are those nearest the guest, in Å from it, with z along the fault's normal.", "cell_ang": [[8.063, -4.655, 0.0], [0.0, 9.311, 0.0], [0.0, 0.0, 35.118]], "at_a_height_of_0.0_ang": ["S 0.000 0.000 0.000", "Rh -0.399 -1.345 1.859", "Rh 0.965 1.018 1.859", "Rh 2.306 0.235 -0.375", "Rh 0.949 -2.114 -0.375", "Rh -1.753 1.012 1.821", "Rh 0.941 2.574 -0.376", "Rh -1.759 -2.102 -0.376", "Rh -0.399 -1.319 -2.579", "Rh 0.943 1.005 -2.579", "Rh -3.092 0.221 -0.374", "Rh -1.738 2.567 -0.374", "Rh -1.741 1.005 -2.557", "Rh 2.321 -1.340 1.855", "Rh 2.292 -1.323 -2.579", "Rh -3.080 -1.320 1.831", "Rh -0.397 3.328 1.831", "Rh 0.964 -0.556 4.047", "Rh -3.071 -1.316 -2.563", "Rh -0.396 3.318 -2.563", "Rh 3.658 1.003 1.852", "Rh 0.961 -3.670 1.852", "Rh 3.657 -2.111 -0.365", "Rh -1.725 -0.557 4.030", "Rh -0.380 1.772 4.030", "Rh 3.650 2.533 -0.364", "Rh -0.368 -4.427 -0.364", "Rh 3.645 1.003 -2.570", "Rh 0.954 -3.658 -2.570", "Rh -1.731 -3.655 -2.562"], "at_the_reference": ["S 0.000 0.000 0.000", "Rh -0.946 -1.027 1.869", "Rh -2.292 -0.241 -0.363", "Rh 0.417 1.333 1.869", "Rh -0.937 2.106 -0.363", "Rh 1.774 -1.024 1.840", "Rh 1.772 2.083 -0.373", "Rh -0.918 -2.577 -0.373", "Rh -0.918 0.530 -2.581", "Rh 3.103 -0.236 -0.362", "Rh 1.756 -2.569 -0.362", "Rh 1.765 0.533 -2.562", "Rh 0.421 -1.795 -2.562", "Rh -2.304 1.330 1.863", "Rh 3.097 1.308 1.833", "Rh 0.415 -3.336 1.833", "Rh -2.261 -1.792 -2.556", "Rh 0.421 2.854 -2.556", "Rh -0.944 0.545 4.065", "Rh -3.642 -1.015 1.856", "Rh -0.942 3.661 1.856", "Rh -3.640 2.102 -0.351", "Rh 3.086 -1.782 -2.544", "Rh 1.743 0.546 4.047", "Rh 0.399 -1.782 4.047", "Rh -2.286 -3.334 1.847", "Rh 1.744 3.647 1.847", "Rh -3.635 -2.542 -0.354", "Rh 0.384 4.419 -0.354", "Rh -3.623 0.542 -2.547"]}, "notes_on_the_results": {"doubts": ["The guest lies 0.58 Å off its site at the reference, and not every direction was tried at each site. "]}, "run_times": ["r²SCAN relaxation of the perfect crystal, in the DFT code (1 atoms): 13 s on 8 vCPUs (AMD EPYC).", "r²SCAN relaxation of a fault, with single points of it and of the perfect crystal, in the DFT code (16 atoms): 461 s on 16 vCPUs (AMD EPYC).", "a search of a guest's sites and forms on the learned potential PET-MAD (192 atoms): 91 s on 16 vCPUs (Intel Xeon).", "r²SCAN runs of the wide cell without a guest, in the DFT code, 2 runs (192 atoms): 178 to 958 s each on 16 vCPUs (AMD EPYC).", "r²SCAN relaxation and single point of a guest at one site, in the DFT code, 10 runs (192 atoms): 1,175 to 3,664 s each on 32 vCPUs (AMD EPYC, Intel Xeon).", "PBEsol search for the perfect crystal's volume, in the DFT code (1 atoms): 7 s on 8 vCPUs (AMD EPYC).", "PBEsol single points on r²SCAN's structures, in the DFT code, 3 runs (192 atoms): 881 to 2,393 s each on 32 vCPUs (AMD EPYC, AMD EPYC 9755, Intel Xeon).", "RPBE search for the perfect crystal's volume, in the DFT code (1 atoms): 8 s on 8 vCPUs (AMD EPYC).", "RPBE single points on r²SCAN's structures, in the DFT code, 3 runs (192 atoms): 1,183 to 2,303 s each on 32 vCPUs (AMD EPYC 9755, Intel Xeon)."]}